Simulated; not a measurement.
{"formula": "NaCa2Al4(CO3)4(OH)8Cl", "space_group": "P4/nmm", "property": "orbital make-up of the electronic states", "method": {"name": "r²SCAN+rVV10, with Löwdin's projections of the states", "program": "our DFT code", "known_error": "In our tests on 61 crystals, our DFT code and VASP agreed within 0.05 eV on a centre and 1 point on a share nine times in ten, but another choice of orbitals often changes a share by 10 to 60% of itself, and typically moves a centre by 0.1 eV, or by 0.3 for an early metal's d and 0.7 for a metal's p."}, "notes": ["Our DFT code projects the states on free atoms' orbitals, made orthogonal by Löwdin's method, and our own script averages over energy, so counts and shares are approximate.", "A shell's centre is the mean energy of the middle 80% of its filled states, over all its element's atoms, and its marks are the means around their 10% and 90% points. Its count includes its share of the bonds, so a formally empty shell has one too.", "What a shell has below the lowest energy that is counted, as in the 2s bands of N, O and F, is left out, so its count can be short.", "Energies are from the valence-band top, and states are counted down to −12 eV. A shell may have gaps between its marks, so its centre is a mean and needn't be a level. Weight in a distant band can pull a mark far out, and the centre too.", "The shares of the highest filled and the lowest empty state are means over any states that are degenerate with them. Those within 0.3 eV can differ, since a flatter band nearby can outweigh that state.", "The empty d shell of Ca is projected on for the shares, and not for the counts.", "The d shell of Ca is wide enough to take in part of the neighbours' states, so its weight in the filled states can be too high.", "The remaining notes are on the crystal's structure and ground state.", "The gap in r²SCAN+rVV10 is typically 20 to 30% too narrow, by our tests."], "caution": "Some of these results are doubtful; see the notes after them.", "values": {"filled_shells": {"Al 3p": {"electrons_per_atom": 0.7, "centre_eV": -4.61, "lower_mark_eV": -8.2, "upper_mark_eV": -1.6}, "H 1s": {"electrons_per_atom": 0.3, "centre_eV": -5.38, "lower_mark_eV": -6.9, "upper_mark_eV": -3.3}, "C 2p": {"electrons_per_atom": 1.4, "centre_eV": -5.89, "lower_mark_eV": -7.4, "upper_mark_eV": -4.6}, "O 2p": {"electrons_per_atom": 5.0, "centre_eV": -2.87, "lower_mark_eV": -7.0, "upper_mark_eV": -0.4}, "Cl 3p": {"electrons_per_atom": 5.6, "centre_eV": -0.57, "lower_mark_eV": -1.6, "upper_mark_eV": -0.3}}, "shares_within_0.3_eV_of_the_valence_band_top_percent": {"O 2p": 94, "Cl 3p": 4, "Ca 3d": 1, "the rest": 1}, "shares_within_0.3_eV_of_the_conduction_band_bottom_percent": {"C 2p": 23, "Ca 3d": 16, "O 2p": 12, "H 1s": 6, "Al 3p": 2, "the rest": 41}, "shares_of_the_highest_filled_state_percent": {"O 2p": 98, "Ca 3d": 1, "the rest": 1}, "shares_of_the_lowest_empty_state_percent": {"Ca 3d": 8, "H 1s": 8, "O 2p": 1, "Al 3p": 1, "the rest": 81}}, "structure": {"origin_choice": 2, "cell": {"a": 11.172, "c": 6.493}, "sites": [["Na", "2c", 0.25, 0.25, 0.0753], ["Ca", "4d", 0, 0, 0], ["Al", "8h", 0.0952, 0.9048, 0.5], ["H", "8i", 0.25, 0.5564, 0.2619], ["H", "8j", 0.121, 0.121, 0.4171], ["C", "8i", 0.25, 0.5115, 0.8449], ["O", "8i", 0.25, 0.0371, 0.0221], ["O", "8i", 0.25, 0.5937, 0.397], ["O", "8j", 0.0607, 0.0607, 0.3877], ["O", "16k", 0.0367, 0.6497, 0.2411], ["Cl", "2c", 0.25, 0.25, 0.5286]], "relaxed_in": "r²SCAN+rVV10", "starting_structure": "a measured one from the Crystallography Open Database"}, "ground_state": {"method": "r²SCAN+rVV10", "program": "our DFT code", "energy_above_hull_meV_per_atom": 0, "magnetic_order": "none"}, "notes_on_the_results": {"notes": ["The rest of the states lies in shells that aren't named, such as most elements' outer s, or in no orbital, as between the atoms. At the conduction-band bottom it is so large that the named shells are a poor description. Most metals' empty p shells aren't projected on, so their neighbours' counts and shares take in part of that weight."]}, "run_times": {"this_property": ["Our DFT code, r²SCAN+rVV10 single point with density of states, 2 runs (80 atoms, 36 k-points, 225-point k-mesh for the density of states): 87 s to 1.7 min each on 16 vCPUs (AMD EPYC).", "Of these, the runs added for the analysis of the shells (methods run: r²SCAN+rVV10) used 23 vCPU-minutes.", "Of these, the runs added for the analysis of the band edges (methods run: r²SCAN+rVV10) used 27 vCPU-minutes.", "A calculation may also rest on runs that weren't added for it."]}}